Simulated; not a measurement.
{"what": "The least recoil energy that knocks Al off a surface, as in sputtering and in the ion step of plasma atomic layer etching", "surface": "AlN(0001), with three F for every four top Al atoms", "kick": "It's given to the Al atom, along the outward normal.", "series": "Other records change the material, its ending, the modifier, its coverage, the kicked atoms or the angle.", "method": "Born–Oppenheimer molecular dynamics in plane-wave PAW DFT, with r²SCAN in VASP, a cutoff of 400 eV and no dipole correction. It has Γ alone, Gaussian smearing of 0.08 eV, whose free energy it follows, and the PAW files Al, F, H and N.", "search": "The kicked atoms are given one common velocity, and the rest start still, at 0 K. Velocity Verlet moves them on VASP's forces, with no thermostat and a time step that keeps each move under about 0.1 Å. As bonds stretch, the electrons are solved again from spin-polarised starts, and a lower state is taken. A trial near the threshold then goes back to about where that state became the lower. The energy that it still gains is added to the outward motion of the kicked atoms and their ligands. A trial ends once the leading atom has turned back, or has come clear, with whatever it carries, by 2.5 Å more than the covalent radii's sum and at least 4 Å, or by 0.8 Å less once it's over the whole slab and pulled by under 0.2 eV/Å. One that does neither in 1.6 ps or 700 steps, or that nears the slab's next image, counts as not leaving. One that is clear counts as leaving if it has energy to spare. That is its kinetic energy along the normal, less the binding that remains and the numerical drift of the total energy, of which a hot molecule, or one with atoms that weren't kicked, is charged only its rise's share. The binding comes from the slab and the fragment calculated apart, each neutral and as it stands. Kicks are tried until one that takes it off and one that doesn't lie within 6%. That assumes that a stronger kick never does less, which can fail where the atom runs into others or can take them with it. Where that seemed likely, a weaker kick was tried too.", "limits": "This is one site and one direction, and counts only the first flight. What leaves is taken to be neutral, and the electrons stay in their lowest state that was found. Their total spin is free to change, which a real flight may be too quick for, and would then cost more. There are no vibrations, which would spread the threshold, and no spin–orbit coupling, which would lower it for a heavy open-shell atom. It isn't the ion energy at which sputtering begins, since an ion passes on only part of its energy, and that has to be turned outwards.", "check_against_measurements": "Three thresholds in r²SCAN were checked against electron-beam damage. A threshold's largest part is the energy to free an atom, which was checked by 24 elements' cohesive energies, without zero-point or spin–orbit terms. In r²SCAN those are a mean of 0.36 eV (6%) off, and the differences between elements 0.51 eV (25%), of which 94% have the right sign. The three thresholds meet the marks that were set beforehand, and those differences miss theirs, of 20%. Neither check has a surface of this sort, so it's unchecked.", "slab": "Al₄₈F₉H₉N₄₈, over 100 Å². The slab was cut from the bulk crystal, with 4 bilayers, and H on three in four of the back's N atoms, which fills its bands. The lowest 2 bilayers and those H are held. The top's arrangement is the lowest in DFT of several that annealing with the learned potential PET-MAD-S proposed. The slab is undoped, so the field of the crystal's spontaneous polarisation isn't screened by carriers. Its lowest empty level lies at its back, which narrows its gap and can take an adsorbate's electron. In the pattern that was calculated for this cell, two F in three lean into uneven bridges. Its lattice is r²SCAN+rVV10's, from our DFT code. Its free atoms were relaxed in r²SCAN in VASP, to a largest force of 0.04 eV/Å.", "threshold_in_r²SCAN": {"eV": 9.78, "between_eV": [9.583, 9.976], "found": "as the middle of those two kicks, to within 2.0%", "the_Al_leaves_just_above_it_as": "AlF₂"}, "the_kicked_atoms": {"about": "In r²SCAN, before the kick. Bonds are judged by distance, up to 1.25 times the covalent radii's sum, but none is counted between a compound's cations, and only one for an H on a non-metal. Bader's charges scatter by about 0.1 e between like atoms.", "kicked_mass_Da": 27.0, "depth_of_the_Al_under_the_highest_atom_Å": 1.69, "bonds_to_the_rest_Å": {"Al–N": [1.87, 1.94, 1.95], "Al–F": [2.12, 2.12]}, "in_the_way": "Going straight, a kicked Al would pass 1.74 Å from F 105. They're 2.12 Å apart at rest, and their covalent radii sum to 1.78. That atom is carried off too.", "Bader_charges_e": {"the_kicked_Al": 2.44, "mean_of_the_atoms_that_hold_it": {"F": -0.9, "N": -2.36}}, "the_slab's_gap_on_these_k_points_eV": 3.96}, "frozen_removal_energy": {"about": "The energy to take the kicked atoms far away with every atom frozen, theirs and the slab's, as single points on the r²SCAN structure. The slab and the free atoms are each neutral, and each the lowest that a few starting spins led to. The other methods start from r²SCAN's electronic states, and only rVV10 has long-range dispersion. Nothing relaxes, so it's more than a desorption energy.", "eV": {"r²SCAN": 13.52, "r²SCAN+rVV10": 13.71, "PBEsol": 13.87, "RPBE": 12.34, "HSE06": 13.51}, "the_methods": "agree that it costs energy", "spread_eV": 1.53, "spread_%_of_r²SCAN's": 11.3, "moments_in_r²SCAN_μB": {"free Al": 1, "the slab that is left": 1.0}}, "trials_in_r²SCAN": [{"kick_eV": 7.84, "outcome": "the Al turned back", "after_fs": 60, "steps_calculated": 28, "highest_rise_Å": 1.51, "drift_of_the_total_energy_%_of_the_kick": 0.5}, {"kick_eV": 9.206, "outcome": "the Al turned back", "after_fs": 75, "steps_calculated": 35, "highest_rise_Å": 1.8, "gained_by_changes_of_spin_state_eV": 0.02, "drift_of_the_total_energy_%_of_the_kick": 1.0}, {"kick_eV": 9.583, "outcome": "the Al turned back", "after_fs": 150, "steps_calculated": 64, "highest_rise_Å": 2.21, "gained_by_changes_of_spin_state_eV": 0.03, "drift_of_the_total_energy_%_of_the_kick": 0.8}, {"kick_eV": 9.976, "outcome": "AlF₂ leaves", "after_fs": 196, "steps_calculated": 82, "highest_rise_Å": 4.39, "kinetic_energy_along_the_normal_eV": 0.25, "binding_that_remains_eV": 0.14, "spare_eV": 0.01, "gained_by_changes_of_spin_state_eV": 0.02, "drift_of_the_total_energy_%_of_the_kick": 1.8}, {"kick_eV": 10.81, "outcome": "AlF₂ leaves", "after_fs": 141, "steps_calculated": 65, "highest_rise_Å": 4.42, "kinetic_energy_along_the_normal_eV": 0.92, "binding_that_remains_eV": 0.14, "spare_eV": 0.68, "gained_by_changes_of_spin_state_eV": 0.01, "drift_of_the_total_energy_%_of_the_kick": 1.3}, {"kick_eV": 13.39, "outcome": "AlF₂ leaves", "after_fs": 105, "steps_calculated": 61, "highest_rise_Å": 4.25, "kinetic_energy_along_the_normal_eV": 2.05, "binding_that_remains_eV": 0.08, "spare_eV": 1.98, "gained_by_changes_of_spin_state_eV": 0.01, "drift_of_the_total_energy_%_of_the_kick": -0.1}, {"kick_eV": 14.9, "outcome": "AlF₂ leaves", "after_fs": 114, "steps_calculated": 68, "highest_rise_Å": 4.24, "kinetic_energy_along_the_normal_eV": 1.34, "binding_that_remains_eV": 0.09, "spare_eV": 1.26, "gained_by_changes_of_spin_state_eV": 0.03, "drift_of_the_total_energy_%_of_the_kick": -0.1}, {"kick_eV": 17.39, "outcome": "Al comes clear, but would fall back", "after_fs": 103, "steps_calculated": 73, "highest_rise_Å": 5.9, "kinetic_energy_along_the_normal_eV": 1.16, "binding_that_remains_eV": 1.46, "spare_eV": -0.3, "gained_by_changes_of_spin_state_eV": 0.04, "drift_of_the_total_energy_%_of_the_kick": 0.1}, {"kick_eV": 18.23, "outcome": "Al leaves", "after_fs": 84, "steps_calculated": 69, "highest_rise_Å": 5.71, "kinetic_energy_along_the_normal_eV": 2.55, "binding_that_remains_eV": 0.84, "spare_eV": 1.71, "gained_by_changes_of_spin_state_eV": 0.05, "drift_of_the_total_energy_%_of_the_kick": 0.0}, {"kick_eV": 19.23, "outcome": "Al leaves", "after_fs": 75, "steps_calculated": 68, "highest_rise_Å": 5.68, "kinetic_energy_along_the_normal_eV": 3.92, "binding_that_remains_eV": 0.99, "spare_eV": 2.93, "gained_by_changes_of_spin_state_eV": 0.06, "drift_of_the_total_energy_%_of_the_kick": 0.0}], "the_slowest_flight_that_left": {"about": "In r²SCAN, after the kick of 9.976 eV. The rise, the kinetic energy and the pull are along the normal, for the centre of mass of the kicked atoms with any ligands that hung on them, less any that have broken away. Their moment is that within the PAW spheres, which hold only part of it.", "columns": ["fs", "rise_Å", "kinetic_energy_eV", "the_cell's_potential_energy_eV", "pull_back_eV_per_Å", "moment_μB"], "rows": [[6.53, 0.54, 8.45, 1.5, 5.42, 0.0], [14.19, 1.07, 4.92, 4.54, 7.1, 0.0], [25.28, 1.58, 1.87, 6.85, 3.93, 0.16], [41.66, 2.04, 0.7, 7.51, 1.35, 0.28], [66.92, 2.53, 0.47, 8.02, -0.08, 0.25], [97.8, 3.03, 0.28, 8.62, 0.08, 0.24], [128.67, 3.53, 0.38, 8.89, 0.73, 0.24], [162.36, 4.02, 0.42, 8.78, -0.25, 0.23]], "hardest_pull_eV_per_Å": 7.19, "at_a_rise_of_Å": 0.98, "as_AlF₂_comes_clear": {"angle_from_the_normal_deg": 2, "kinetic_energy_of_its_sideways_motion_eV": 0.0, "kinetic_energy_of_its_rotation_and_vibration_eV": 0.07, "kinetic_energy_of_the_slab_eV": 0.62, "largest_move_of_an_atom_of_the_slab_Å": 0.47}}, "least_energy_of_a_particle_that_could_give_the_kick": {"about": "By the kinematics of one elastic head-on collision, from the r²SCAN threshold. They hold only for one direct hit from behind the atom, as by an electron that has crossed a thin foil, and aren't thresholds for a plasma's ions.", "an_ion_eV": {"He": 21.7, "Ne": 9.99, "Ar": 10.2, "Kr": 13.3, "Xe": 17.3}, "an_electron_keV": 109.0}, "tests_of_the_method": {"The frozen removal energy in r²SCAN on a shifted 2×2 mesh": {"eV": 13.57, "difference_eV": 0.05, "difference_%": 0.3}}, "structure": {"about": "In Å, with atoms counted from 0.", "cell": [[10.752, 0.0, 0.0], [-5.376, 9.311, 0.0], [0.0, 0.0, 24.8]], "symbols": ["N", "N", "N", "N", "N", "N", "N", "N", "N", "N", "N", "N", "Al", "Al", "Al", "Al", "Al", "Al", "Al", "Al", "Al", "Al", "Al", "Al", "N", "N", "N", "N", "N", "N", "N", "N", "N", "N", "N", "N", "Al", "Al", "Al", "Al", "Al", "Al", "Al", "Al", "Al", "Al", "Al", "Al", "N", "N", "N", "N", "N", "N", "N", "N", "N", "N", "N", "N", "Al", "Al", "Al", "Al", "Al", "Al", "Al", "Al", "Al", "Al", "Al", "Al", "N", "N", "N", "N", "N", "N", "N", "N", "N", "N", "N", "N", "Al", "Al", "Al", "Al", "Al", "Al", "Al", "Al", "Al", "Al", "Al", "Al", "H", "H", "H", "H", "H", "H", "H", "H", "H", "F", "F", "F", "F", "F", "F", "F", "F", "F"], "positions": [[-0.896, 4.656, 3.022], [-0.898, 7.759, 3.023], [-3.583, 9.309, 3.023], [1.793, 3.105, 3.023], [1.793, 6.206, 3.023], [4.48, 1.552, 3.022], [4.478, 4.656, 3.023], [4.48, 7.759, 3.022], [7.169, 0.002, 3.022], [7.169, 3.102, 3.022], [-3.583, 6.209, 3.022], [9.854, 1.552, 3.023], [-1.755, 6.144, 3.586], [3.621, 0.064, 3.586], [0.896, 1.552, 3.617], [0.823, 4.656, 3.586], [0.896, 7.759, 3.617], [3.621, 3.04, 3.586], [3.621, 6.271, 3.586], [3.621, 9.248, 3.586], [6.198, 1.552, 3.586], [6.272, 4.656, 3.617], [6.198, 7.759, 3.586], [-1.755, 3.167, 3.586], [-1.792, 6.208, 5.481], [3.584, 0.0, 5.481], [0.896, 1.552, 5.481], [0.896, 4.656, 5.481], [0.896, 7.759, 5.481], [3.584, 3.104, 5.481], [3.584, 6.208, 5.481], [8.96, 0.0, 5.481], [6.272, 1.552, 5.481], [6.272, 4.656, 5.481], [-4.48, 7.759, 5.481], [-1.792, 3.104, 5.481], [-0.896, 4.656, 6.069], [-0.896, 7.759, 6.069], [1.792, 0.0, 6.069], [1.792, 3.104, 6.069], [1.792, 6.208, 6.069], [4.48, 1.552, 6.069], [4.48, 4.656, 6.069], [4.48, 7.759, 6.069], [7.168, 0.0, 6.069], [7.168, 3.104, 6.069], [-3.584, 6.208, 6.069], [-0.896, 1.552, 6.069], [-0.921, 4.635, 7.928], [-0.862, 7.748, 7.927], [1.793, 0.002, 7.965], [1.785, 3.069, 7.927], [1.79, 6.208, 7.965], [4.51, 1.564, 7.928], [4.458, 4.676, 7.927], [4.482, 7.757, 8.009], [1.787, 9.309, 8.009], [7.165, 3.108, 7.965], [-3.591, 6.237, 7.927], [-0.892, 1.554, 8.008], [-1.792, 6.208, 8.485], [3.618, 0.0, 8.476], [0.909, 1.54, 8.632], [0.879, 4.627, 8.475], [0.9, 7.742, 8.632], [3.584, 3.104, 8.485], [3.568, 6.202, 8.625], [8.96, 0.0, 8.637], [6.275, 1.569, 8.626], [6.255, 4.684, 8.483], [-4.467, 7.771, 8.625], [8.944, 3.109, 8.625], [-1.793, 6.208, 10.326], [3.709, 0.0, 10.295], [0.962, 1.532, 10.576], [0.834, 4.549, 10.294], [0.881, 7.692, 10.578], [3.583, 3.105, 10.325], [3.535, 6.161, 10.57], [8.96, 0.0, 10.549], [6.257, 1.619, 10.573], [6.21, 4.763, 10.299], [-4.414, 7.779, 10.572], [8.911, 3.15, 10.571], [-0.88, 4.742, 10.998], [-0.979, 7.73, 10.999], [-3.347, 9.31, 11.118], [1.858, 3.162, 10.997], [1.678, 6.002, 11.117], [4.398, 1.582, 10.998], [4.495, 4.57, 11.0], [4.493, 7.738, 11.137], [7.144, 0.001, 11.142], [7.053, 3.308, 11.118], [-3.517, 6.151, 10.999], [-0.884, 1.573, 11.141], [-0.886, 7.759, 2.0], [1.787, 0.009, 2.0], [1.787, 3.095, 2.0], [1.787, 6.216, 2.0], [4.49, 4.656, 2.0], [1.787, 9.302, 2.0], [7.163, 3.113, 2.0], [7.163, 6.198, 2.0], [-0.886, 1.552, 2.0], [-2.25, 7.957, 12.322], [3.131, 1.358, 12.322], [2.3, 4.383, 12.318], [-0.059, 5.722, 12.324], [4.59, 7.564, 12.804], [6.949, 0.004, 12.808], [5.319, 3.582, 12.323], [7.676, 4.935, 12.321], [-0.789, 1.745, 12.807]], "held_atoms": [0, 1, 2, 3, 4, 5, 6, 7, 8, 9, 10, 11, 12, 13, 14, 15, 16, 17, 18, 19, 20, 21, 22, 23, 24, 25, 26, 27, 28, 29, 30, 31, 32, 33, 34, 35, 36, 37, 38, 39, 40, 41, 42, 43, 44, 45, 46, 47, 96, 97, 98, 99, 100, 101, 102, 103, 104], "kicked_atoms": [86], "direction_of_the_kick": [0, 0, 1], "moves_of_over_0.2_Å_by_the_end_of_the_trial_at_9.976_eV": {"N 73": [0.17, -0.02, 0.16], "N 74": [-0.24, 0.31, -0.17], "N 82": [-0.24, -0.35, -0.2], "Al 85": [0.18, -0.01, -0.21], "Al 86": [0.49, 0.04, 4.39], "Al 89": [0.16, -0.01, -0.24], "F 105": [-0.18, 0.09, 2.38], "F 106": [-0.06, 0.03, 2.56], "F 113": [-0.33, 0.03, 0.05]}}, "run_times": ["r²SCAN relaxation in VASP (114 atoms): 345 s on 32 vCPUs (AMD EPYC).", "single point in VASP (r²SCAN), 11 runs (111 to 114 atoms): 54 to 603 s each on 32 vCPUs (AMD EPYC, Intel Xeon).", "single points of a free atom or molecule in VASP, in several spin states (r²SCAN), 5 runs (1 to 3 atoms): 25 to 55 s each on 16 vCPUs (AMD EPYC).", "a leg of a r²SCAN trajectory in VASP, 18 runs (114 atoms): 737 to 4,984 s each on 32 vCPUs (AMD EPYC, Intel Xeon).", "single points in VASP (r²SCAN, r²SCAN+rVV10, PBEsol, RPBE), 2 runs (113 to 114 atoms): 101 to 161 s each on 32 vCPUs (AMD EPYC).", "single points of a free atom or molecule in VASP, in several spin states (r²SCAN, r²SCAN+rVV10, PBEsol, RPBE) (1 atoms): 40 s on 16 vCPUs (AMD EPYC).", "r²SCAN single point in VASP, with Bader's charges by critic2 (114 atoms): 105 s on 32 vCPUs (AMD EPYC).", "single points in VASP (r²SCAN, HSE06), 2 runs (113 to 114 atoms): 429 to 832 s each on 32 vCPUs (AMD EPYC).", "single points of a free atom or molecule in VASP, in several spin states (r²SCAN, HSE06) (1 atoms): 40 s on 16 vCPUs (AMD EPYC)."]}